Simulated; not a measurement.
{"formula": "LiNbO3", "space_group": "R3c", "property": "the electronic and static permittivities, Born charges and optical vibrations at Γ", "method": {"name": "the dielectric response, starting from the crystal as relaxed in PBE0", "program": "our DFT code", "run_in": "PBE0", "as_run": ["Our DFT code calculated the response to a field and the vibrations at Γ by perturbation theory in PBE0, for the relaxed crystal. The force constants come from a coarser k-mesh than usual, and are corrected by the change that r²SCAN shows between the two."], "by_quantity": ["birefringence: PBE0, of the electrons alone, at long wavelengths; in size", "refractive index: PBE0, of the electrons alone, at long wavelengths"], "in_general": "Perturbation theory gives the electronic permittivity and, except in most magnets, the Born charges. Where it can't take the ground state's functional, another stands in. Harmonic vibrations give the ions' part. Against measurements, r²SCAN's electronic permittivity was typically 5% off (HSE06's 2%), at worst 31% high or 66% low, and the top frequency 3%. Across 120 crystals, r²SCAN's static permittivity was typically 4% off below 20, and 21% above. Our DFT code gives the electrons' response and force constants. A repeat uses VASP. Our own scripts take slopes where runs give only forces or Berry phases, impose symmetry and sum rules, find the modes, and apply Gonze and Lee's formulas."}, "notes": ["Our DFT code calculated the response to a field and the vibrations at Γ by perturbation theory in PBE0, for the relaxed crystal. The force constants come from a coarser k-mesh than usual, and are corrected by the change that r²SCAN shows between the two."], "values": {"electronic_permittivity": 4.48, "static_permittivity": 34.3, "refractive_index": 2.117, "birefringence": 0.068, "lowest_optical_vibration_at_Γ_in_cm⁻¹": 154, "highest_vibration_at_Γ_without_the_longitudinal_shift_in_cm⁻¹": 916, "highest_vibration_at_Γ_with_the_longitudinal_shift_in_cm⁻¹": 916}, "structure": {"cell": {"a": 5.132, "c": 13.843}, "sites": [["Li", "6a", 0, 0, 0], ["Nb", "6a", 0, 0, 0.2186], ["O", "18b", 0.0476, 0.3427, 0.2815]], "relaxed_in": "PBE0", "starting_structure": "a measured one from the Crystallography Open Database"}, "notes_on_the_results": {"notes": ["Electronic permittivity ε∞, with the ions held: 4.58 in the plane of a and b and 4.29 along c, with a mean of 4.48. Well below the gap and above the vibrations, the mean gives a refractive index of 2.117, and the birefringence is 0.068, with the lower index for a field along c.", "Born charges in e, as means over directions: Li +1.15, Nb +6.85, O −2.67 (principal values −5.07, −1.56 and −1.38). For a shift and a field along c they are +1.04, +6.35 and −2.46.", "Static permittivity, with the ions free and the cell held: 40.3 in the plane of a and b and 22.4 along c, with a mean of 34.3. Of the 29.8 that the ions add to the mean, 13.6 comes from the vibration at 154 cm⁻¹ (kinetic energy 71% O and 25% Nb), 4.74 from that at 265 cm⁻¹ (82% O and 12% Li) and 3.85 from that at 254 cm⁻¹ (52% Li and 42% O). The polar vibrations' mean frequency, weighted by what each adds and taken over inverse squares, is 199 cm⁻¹.", "Optical vibrations at Γ, without the longitudinal shift, run from 154 to 916 cm⁻¹, and number 27. The lowest one's kinetic energy is 71% O and 25% Nb, and the highest one's 99% O. With the field that a long polar wave brings, the polar vibrations reach 889 cm⁻¹ at most, so the highest frequency is still the 916 of one that isn't polar."]}, "run_times": {"this_calculation": ["Our DFT code, PBE0 DFPT Γ-point phonons with their ground state (10 atoms, 4×4×4 k-mesh): 3.3 min on 16 vCPUs (AMD EPYC).", "Our DFT code, r²SCAN DFPT Γ-point phonons with their ground state (10 atoms, 4×4×4 k-mesh): 73 s on 4 vCPUs (AMD EPYC).", "Our DFT code, r²SCAN DFPT Γ-point phonons with their ground state (10 atoms, 108 k-points): 57 s on 16 vCPUs (AMD EPYC).", "Our DFT code, PBE0 single point (10 atoms, 3×3×3 k-mesh): 24 s on 16 vCPUs (Intel Xeon).", "Our DFT code, PBE0 DFPT permittivity and Born charges with their ground state, 2 runs (10 atoms): 51 s (3×3×3 k-mesh) and 73 s (108 k-points) on 16 vCPUs (AMD EPYC).", "Together these used 1.9 vCPU-hours."]}}